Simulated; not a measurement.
{"formula": "SrZnPF", "space_group": "P4/nmm", "property": "band gap under pressure", "method": {"name": "r²SCAN, from cells of slightly less and more volume with the shape and atoms relaxed, at 0 K", "program": "dft", "known_error": "In our tests of r²SCAN on nine mostly stiff crystals without moments, the gap's dE/d ln V was on average 1.0 eV from the measured one and its dE/dP 7 meV per GPa, though a soft crystal's error per GPa can be many times that."}, "notes": ["The remaining notes are on the crystal's structure and ground state.", "The gap in r²SCAN is typically 20 to 30% too narrow, by our tests."], "caution": "Some of these results are doubtful; see the notes after them.", "values": {"gap_slope_with_pressure_meV_per_GPa": 1.0, "gap_slope_with_log_volume_eV": -0.06, "least_direct_gap_slope_with_log_volume_eV": -0.06, "hydrostatic_bulk_modulus_GPa": 64.7}, "structure": {"origin_choice": 2, "cell": {"a": 4.014, "c": 9.014}, "sites": [["Sr", "2c", 0.25, 0.25, 0.3411], ["Zn", "2a", 0.75, 0.25, 0], ["P", "2c", 0.25, 0.25, 0.8394], ["F", "2b", 0.75, 0.25, 0.5]], "relaxed_in": "r²SCAN", "starting_structure": "a measured one from the Crystallography Open Database"}, "ground_state": {"method": "r²SCAN", "program": "dft", "energy_above_hull_meV_per_atom": 0, "band_gap_eV": 1.18, "magnetic_order": "none"}, "notes_on_the_results": {"notes": ["With 2% less and more volume (steps of 0.02 in ln V), and the shape and atoms relaxed, the pressure changes by +1.36 and −1.23 GPa, which is a bulk modulus of 64.7 GPa. Each 1% of volume changes a by 0.28% and c by 0.44%.", "The r²SCAN gap changes by −1 meV when squeezed and by −3 meV when stretched, so dE/d ln V is −0.06 eV and dE/dP is 1.0 meV per GPa. The two sides differ, so that slope is rough.", "The gap stays direct, so the least direct gap has nearly the same slope.", "A slope of under 1 eV in the volume is within the method's error, so even its sign is unsure."]}, "run_times": {"this_property": ["r²SCAN relaxation in a fixed cell, 5 runs (8 atoms, 256 k-points): from 7 s (1 step) to 21 s (5 steps) on 4 vCPUs (AMD EPYC), summing to 77 s.", "r²SCAN single point with band energies, 3 runs (8 atoms, 64 k-points, bands at 24 k-points): 3 s each on 4 vCPUs (AMD EPYC), summing to 9 s.", "Together these used 5.7 vCPU-minutes."]}}